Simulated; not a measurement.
{"formula": "VNi4Pd3", "space_group": "I4/mmm", "property": "orbital make-up of the electronic states", "method": {"name": "r²SCAN, with Löwdin's projections of the states", "program": "our DFT code", "known_error": "In our tests on 61 crystals, our DFT code and VASP agreed within 0.05 eV on a centre and 1 point on a share nine times in ten, but another choice of orbitals often changes a share by 10 to 60% of itself, and typically moves a centre by 0.1 eV, or by 0.3 for an early metal's d and 0.7 for a metal's p."}, "notes": ["Our DFT code projects the states on free atoms' orbitals, made orthogonal by Löwdin's method, and our own script averages over energy, so counts and shares are approximate.", "A shell's centre is the mean energy of the middle 80% of its filled states, over all its element's atoms, and its marks are the means around their 10% and 90% points. Its count includes its share of the bonds, so a formally empty shell has one too.", "Energies are from the Fermi level, and states are counted down to −12 eV, or −17 for V 3d. A shell may have gaps between its marks, so its centre is a mean and needn't be a level. Weight in a distant band can pull a mark far out, and the centre too.", "Densities of states are of both spins, and are converged to about 5%, except beside narrow peaks and in dips. Those at the Fermi level are averaged over about 0.1 eV, so beside a steep edge they take in its tail.", "The rest of the states lies in shells that aren't named, such as most elements' outer s, or in no orbital, as between the atoms. Most metals' empty p shells aren't projected on, so their neighbours' counts and shares take in part of that weight."], "caution": "The crystal's structure or ground state is in some doubt; see the notes after the results.", "values": {"filled_shells": {"V 3d": {"electrons_per_atom": 3.8, "centre_eV": -2.58, "lower_mark_eV": -5.1, "upper_mark_eV": -0.8}, "Ni 3d": {"electrons_per_atom": 8.8, "centre_eV": -1.81, "lower_mark_eV": -3.9, "upper_mark_eV": -0.5}, "Pd 4d": {"electrons_per_atom": 9.3, "centre_eV": -3.52, "lower_mark_eV": -5.3, "upper_mark_eV": -1.0}}, "states_at_the_fermi_level_per_eV_per_atom": 0.8, "mean_states_per_eV_per_atom_in_ranges_from_the_fermi_level": {"−1.5 to 0 eV": 1.77, "−0.3 to 0 eV": 0.84, "0 to 0.3 eV": 0.89, "0 to 1.5 eV": 0.91}, "shares_at_the_fermi_level_percent": {"Ni 3d": 50, "Pd 4d": 28, "V 3d": 13, "the rest": 9}, "states_at_the_fermi_level_per_eV_per_atom_of_its_element": {"V 3d": 0.86, "Ni 3d": 0.8, "Pd 4d": 0.59}}, "structure": {"cell": {"a": 3.752, "c": 14.116}, "sites": [["V", "2a", 0, 0, 0], ["Ni", "8g", 0, 0.5, 0.1196], ["Pd", "2b", 0, 0, 0.5], ["Pd", "4e", 0, 0, 0.2516]], "relaxed_in": "r²SCAN", "starting_structure": "a calculated one from the Alexandria database"}, "ground_state": {"method": "r²SCAN", "program": "our DFT code", "energy_above_hull_meV_per_atom": 86, "magnetic_order": "ferrimagnetic"}, "notes_on_the_results": {"notes": ["Within 1.5 eV of the Fermi level the density of states, per eV and atom and averaged over about 0.1 eV, is highest (2.48) at the lower end of that range. Within 1.5 eV of the Fermi level it is lowest (0.33) at the upper end of that range.", "The remaining notes are on the crystal's structure and ground state.", "DFT often gives a metal weak moments that the real one lacks, so this one's may not be real."]}, "run_times": {"this_property": ["Our DFT code, r²SCAN single point with density of states (8 atoms, 10×10×10 k-mesh, 18×18×18 k-mesh for the density of states, spin-polarised): 41 s on 16 vCPUs (AMD EPYC)."]}}